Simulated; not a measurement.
{"formula": "ZnCo4O8", "space_group": "C2/m", "property": "a calculation that gave no result", "of": {"calculation": "magnetocrystalline anisotropy", "settings": {"functional": "r2SCAN", "self-consistent": false}}, "method": {"name": "magnetocrystalline anisotropy, for the crystal as relaxed in r²SCAN+U (U = 2.3 eV on Co)", "program": "dft"}, "notes": ["The remaining notes are on the crystal's structure and ground state.", "In our tests on oxides, the gap in r²SCAN with a U missed measured ones by 0.5 eV on average, and was about as often too wide as too narrow.", "r²SCAN+U can choose the wrong magnetic order, or give one to a crystal that really has none.", "With a U, an order of the d orbitals can distort a crystal far more than it really does."], "caution": "The crystal's structure or ground state is in some doubt; see the notes after the results.", "structure": {"cell": {"a": 9.703, "b": 5.598, "c": 5.787, "beta": 122.82}, "sites": [["Zn", "2a", 0, 0, 0], ["Co", "2c", 0, 0, 0.5], ["Co", "2d", 0, 0.5, 0.5], ["Co", "4f", 0.25, 0.25, 0.5], ["O", "4i", 0.2317, 0, 0.6914], ["O", "4i", 0.2634, 0, 0.2953], ["O", "8j", 0.0216, 0.2446, 0.2958]], "relaxed_in": "r²SCAN+U (U = 2.3 eV on Co)", "starting_structure": "a calculated one from the Alexandria database"}, "ground_state": {"method": "r²SCAN+U", "program": "dft", "energy_above_hull_meV_per_atom": 152, "magnetic_order": "antiferromagnetic"}, "notes_on_the_results": {"notes": ["The anisotropy is not settled, since second variation comes out unstable, and self-consistent runs alone aren't made for an order of so low a symmetry. The finest k-mesh has 125 points, with a smearing of 0.05 eV. An unstable response may be the method's fault, or the calculated collinear order may be no minimum.", "The remaining notes are on the crystal's structure and ground state.", "The crystal's relaxation began in space group R-3m with 13 atoms in the primitive cell, and didn't keep that symmetry.", "Learned potentials relaxed some other structures of this formula and put them higher, and DFT didn't calculate them, so one may still be lower."]}, "run_times": {"this_calculation": ["r²SCAN single point with force-theorem magnetic anisotropy, stopped by an error, 3 runs (13 atoms, 4×4×4 k-mesh, spin-polarised): 37 to 56 s each on 16 vCPUs (AMD EPYC), summing to 2.2 min.", "r²SCAN single point, 2 runs (13 atoms, 4×4×4 k-mesh, spin-polarised): 69 to 80 s each on 4 vCPUs (AMD EPYC).", "r²SCAN single point, 2 runs (13 atoms, 5×5×5 k-mesh, spin-polarised): 38 to 40 s each on 16 vCPUs (AMD EPYC).", "pymatgen, Ewald sums of magnetic dipoles: 1 s on 4 vCPUs (AMD EPYC).", "Together these used 67 vCPU-minutes."]}}